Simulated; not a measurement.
{"formula": "Ag12In3Sn", "space_group": "P4/mmm", "property": "relaxed structure and formation energy", "method": {"name": "r²SCAN", "program": "dft", "known_error": "On alloys and other crystals with few anions or none in our tests, it missed measured formation enthalpies by 0.05 eV per atom and volumes by 1.5% on average. Its competing phases and elements may have used any of our builds. Put on one zero, their energies agreed within 0.13 meV per atom in nine of ten, but about one magnetic run in fifty ended in another state."}, "notes": ["A learned potential took the relaxation's first steps, and DFT finished it. No distortion of lower symmetry was looked for, except any that an order of spins or orbitals brings, so the crystal may be unstable against one.", "The values with spin–orbit coupling rest on a further run, with no atom moved. All the others leave it out.", "The hull is built from a list of measured and predicted phases of these elements, in the same method. Most of those were relaxed by a learned potential and then loosely by DFT, which in a few left the potential's cell as it was.", "In our tests the cohesive energies of 22 transition metals missed by 0.4 eV per atom on average, and a compound carries its elements' errors in proportion.", "The states at the Fermi level are averaged over about 0.1 eV.", "A label such as Ag1 counts that element's sites, in the structure's order.", "The formation energy is relative to fcc Ag, tetragonal In and grey Sn.", "Our list of phases has no other structure of this formula, so none was compared.", "r²SCAN puts grey tin, the reference for Sn, about 0.1 eV per atom too far below white tin, the metal (against the real difference in Mehl et al., arXiv:2010.07168). So a metal's formation energy can be about 0.1 eV too high for each Sn atom, as our fit to measured intermetallics also finds, with a wide scatter. That changes its energy above the hull only where elemental Sn is a competing phase."], "values": {"formation_energy_eV_per_atom": -0.019, "energy_above_hull_meV_per_atom": 23, "cohesive_energy_eV_per_atom": 2.83, "band_gap_eV": 0.0, "states_at_fermi_level_per_eV_per_atom": 0.29, "unenhanced_sommerfeld_coefficient_mJ_per_K2_per_mol_of_atoms": 0.69, "density_g_per_cm3": 9.88, "volume_Å3_per_atom": 18.47, "magnetic_order": "none", "formation_energy_with_spin_orbit_eV_per_atom": -0.02, "band_gap_with_spin_orbit_eV": 0.0, "states_at_fermi_level_with_spin_orbit_per_eV_per_atom": 0.3, "dimensions_of_bonding": 3, "is_polar": false, "nearest_neighbours_Å": {"Ag–Ag": 2.96, "Ag–In": 2.96, "Ag–Sn": 2.96}, "neighbours": {"Ag1, Ag3 and Ag4": "4 In at 2.96 to 2.97 Å and 8 Ag at 2.96 to 2.97 Å [cuboctahedron]", "Ag2": "4 Sn at 2.96 Å and 8 Ag at 2.99 Å [cuboctahedron]", "Ag5": "8 Ag (6 at 2.96 and 2 at 2.99 Å), 2 In at 2.96 Å and 2 Sn at 2.99 Å [cuboctahedron]", "In1 and In2": "12 Ag at 2.96 to 2.97 Å [cuboctahedron]", "Sn": "12 Ag (4 at 2.96 and 8 at 2.99 Å) [cuboctahedron]"}, "lowest_mixture_of_other_formulas": [{"formula": "Ag5In", "space_group": "C2/m", "share_of_atoms": 0.562, "formation_energy_eV_per_atom": -0.04, "structure_is_from": "Alexandria"}, {"formula": "Ag3In", "space_group": "Pmmn", "share_of_atoms": 0.375, "formation_energy_eV_per_atom": -0.054, "structure_is_by_analogy": true}, {"formula": "Sn", "share_of_atoms": 0.062}], "energy_above_that_mixture_meV_per_atom": 23}, "structure": {"cell": {"a": 4.182, "c": 16.893}, "sites": [["Ag", "1a", 0, 0, 0], ["Ag", "1b", 0, 0, 0.5], ["Ag", "2g", 0, 0, 0.2491], ["Ag", "4i", 0, 0.5, 0.1244], ["Ag", "4i", 0, 0.5, 0.3733], ["In", "1c", 0.5, 0.5, 0], ["In", "2h", 0.5, 0.5, 0.249], ["Sn", "1d", 0.5, 0.5, 0.5]], "relaxed_in": "r²SCAN", "before_relaxation": {"source": "a calculated one from the Alexandria database", "space_group": "P4/mmm", "cell": {"a": 4.241, "c": 16.963}, "sites": [["Ag", "1a", 0, 0, 0], ["Ag", "1b", 0, 0, 0.5], ["Ag", "2g", 0, 0, 0.2493], ["Ag", "4i", 0, 0.5, 0.1246], ["Ag", "4i", 0, 0.5, 0.3738], ["In", "1c", 0.5, 0.5, 0], ["In", "2h", 0.5, 0.5, 0.2494], ["Sn", "1d", 0.5, 0.5, 0.5]]}}, "notes_on_the_results": {"notes": ["The relaxed crystal is itself among the listed phases, one from Alexandria.", "No lower state came from starting with parallel spins."]}, "run_times": {"relaxation_and_ground_state": ["The learned potential PET-MAD, first guess at the structure, which DFT may not use (16 atoms): 13 s on 4 vCPUs (AMD EPYC).", "r²SCAN single point, 4 runs (16 atoms): from 19 s (32 k-points, spin-polarised) to 47 s (144 k-points, spin-polarised, light settings) on 4 vCPUs (Intel Xeon), summing to 2.2 min.", "r²SCAN single point (16 atoms, 726 k-points): 14 s on 16 vCPUs (AMD EPYC).", "r²SCAN relaxation, 2 runs (16 atoms): 18 s (726 k-points, 4 steps) and 19 s (243 k-points, 5 steps) on 16 vCPUs.", "r²SCAN single point with band energies (16 atoms, 196 k-points, bands at 100 k-points): 18 s on 16 vCPUs (Intel Xeon).", "r²SCAN single point with density of states (16 atoms, 98 k-points, 784-point k-mesh for the density of states): 19 s on 16 vCPUs (Intel Xeon).", "r²SCAN+SOC single point with density of states (16 atoms, 98 k-points, 784-point k-mesh for the density of states): 81 s on 16 vCPUs (Intel Xeon).", "Together these used 55 vCPU-minutes."]}}